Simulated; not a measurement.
{"formula": "YSc5In6", "space_group": "Immm", "property": "surface energy and work function", "of": {"face": "(0 1 1)", "terminations": ["In, with Y at 0.62 Å beneath it as cut", "Sc, with In at 0.63 Å, Sc at 1.20 Å, In at 1.85 Å, Sc at 2.44 Å, In at 3.02 Å, Sc at 3.68 Å and In at 4.25 Å beneath it as cut"]}, "method": {"name": "r²SCAN on a slab", "program": "dft", "known_error": "In our r²SCAN tests on four faces of Fe and Ni, work functions were 0.25 to 1.0 eV too low, and Fe's mean surface energy matched measurement; other magnets' are untested."}, "notes": ["The slab was started in the crystal's magnetic order, and no other was tried at the face.", "The surface stress is rough: in our test on one face of a metal, it went from 0.8 to 1.9 N/m with the mesh and the thickness.", "The moments are sizes, for each element's outermost atoms, however deep those lie. Each is within a sphere whose radius is about 0.4 of its atom's shortest bond, so a change in that bond at the face changes the value by that alone.", "The cut breaks 24.1 Sc–In (3.10 to 3.24 Å), 8.0 Y–In (3.20 Å), 5.4 In–In (3.26 Å) and 5.4 Y–Sc (3.27 Å) bonds per nm², for the two new faces together.", "The slab's two sides differ, so its energy and stress are their means, and any pair of numbers is in the order of the terminations.", "The slab is bare and stoichiometric. A learned potential (PET-OMat) chose its cut and starting positions, from which r²SCAN relaxed it, with its middle held. A reconstruction may have been missed, and no other thickness was tried.", "The remaining notes are on the crystal's structure and ground state.", "r²SCAN can give a metal moments that are too large, or that the real one lacks, and can choose the wrong order."], "structure": {"cell": {"a": 4.576, "b": 8.772, "c": 13.745}, "sites": [["Y", "2a", 0, 0, 0], ["Sc", "2d", 0.5, 0, 0.5], ["Sc", "4i", 0, 0, 0.3328], ["Sc", "4j", 0.5, 0, 0.1701], ["In", "4h", 0, 0.2447, 0.5], ["In", "8l", 0, 0.2525, 0.1685]], "relaxed_in": "r²SCAN", "starting_structure": "a calculated one from the Alexandria database", "slab": {"atoms": 48, "thickness_A": 14.8, "surface_cell": {"a": 4.58, "b": 16.31, "gamma": 90.0}}}, "values": {"mean_surface_energy_J_per_m2": 1.36, "work_function_eV": [3.43, 3.32], "mean_tensile_surface_stress_averaged_over_directions_N_per_m": 0.5, "outer_atoms_move_out_from_slab_middle_A": [{"In": -0.29}, {"Sc": -0.2}], "moment_within_spheres_of_topmost_atoms_μB": [{"Sc": 0.29}, {"Sc": 0.37}], "their_moment_within_spheres_in_the_crystal_μB": [{"Sc": 0.41}, {"Sc": 0.41}]}, "ground_state": {"method": "r²SCAN", "program": "dft", "energy_above_hull_meV_per_atom": 11, "magnetic_order": "antiferromagnetic"}, "notes_on_the_results": {"notes": ["Another cut of this face gives 1.36 J/m²."]}, "run_times": {"this_property": ["The learned potential PET-OMat, first guess at the structure, which DFT may not use (24 atoms): 8 s on 4 vCPUs (AMD EPYC).", "The learned potential PET-OMat, screening and relaxations of candidate slabs, 3 runs (at most 96 atoms): from 39 s (1 face) to 2.9 min (15 faces) on 16 vCPUs (AMD EPYC), summing to 5.0 min.", "r²SCAN relaxation in a fixed cell, 4 runs (spin-polarised, cell with vacuum): from 2.6 min (24 atoms, 40 k-points, 4 steps) to 8.5 min (48 atoms, 24 k-points, 5 steps) on 16 vCPUs (Intel Xeon), summing to 24 min.", "r²SCAN single point, 7 runs (spin-polarised): from 88 s (24 atoms, 420 k-points) to 13 min (48 atoms, 48 k-points, cell with vacuum) on 16 vCPUs (Intel Xeon), summing to 52 min.", "Together these used 22 vCPU-hours.", "These runs were for 4 cuts of its faces together."]}}